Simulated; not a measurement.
{"material": "LaGe on 3C-SiC(110)", "family": "contacts to silicon carbide", "design": {"semiconductor": "3C-SiC", "face": "(110)", "contact": "LaGe"}, "name": "LaGe on 3C-SiC(110)", "semiconductor": "3C-SiC", "semiconductor_face": "(110)", "contact": "LaGe", "contact_structure": "relaxed from COD 7222537", "contact_space_group": "Cmcm", "spin": "none, so any magnetic order is left out", "terminating_element": null, "segregated_element": null, "method": "Periodic cells of alternating semiconductor and contact, each with two interfaces and its own orientation of the contact, which takes the strain. The learned potential PET-MAD chose each cell's endings and arrangement. Our DFT code then relaxed all but the semiconductor's middle in r²SCAN (PAW, 480 eV). A barrier joins r²SCAN's Fermi level to the bulk's HSE06 band edges through the electrostatic potential in that middle, with spin–orbit coupling in the valence edge. It and the interface energy are means of the cell's two interfaces. The interface energy is against the bulk semiconductor and the strained contact, whose strain energy is the learned potential's, at the chemical potentials given, which are in the middle of any range that is left free, and against the pure element for any added atoms. That with no reservoir has each cell at the potentials that favour it least, of those that the two crystals allow. A relaxation has settled once its forces are under 0.12 eV/Å and the next step promises under 0.03 eV, or once they are under 0.35 eV/Å and two steps have gained under 0.03 eV.", "check_against_measurements": {"summary": "This method failed its comparison with measurements on such contacts. Against 8 published barriers of cleanly laid or reacted contacts on bare 6H-SiC, it was 0.39 eV off (root mean square), and 0.18 eV too high on average. Seven more, on oxygen-covered 3C-SiC, were 0.71 eV too low. Over all 15, the difference between two contacts was 0.51 eV off, which is worse than the 0.41 eV of predicting none, and had the right sign in only 12 of 23 pairs that differ by 0.2 eV or more. Most compounds, and interface energies, are unchecked. The calculated gaps are 0.11 to 0.14 eV under the measured ones in Hara's thesis (Kyoto University). So these values are this method's, and aren't known to be a real contact's.", "properties": {}}, "notes": ["with one cell, the barrier is that of the arrangement found, and another search could give a different one", "every interface is clean and at 0 K; the search lets the outer 3 to 4 Å of each crystal mix, which for a reactive metal can take up most or all of the contact, as that may be only 11 Å thick", "the search is short and can miss the lowest arrangement, and the barriers have no image lowering or band bending", "the k-mesh is shifted to leave out the zone's centre, so states at a band's very edge aren't sampled; a negative barrier means that the Fermi level lies in the band, and its size is rough", "VASP supplied the band edges' small steps from the k-mesh to the true extrema, and the spin–orbit shift"], "electron_barrier_eV": 0.75, "hole_barrier_eV": 1.47, "hse06_band_gap_eV": 2.22, "interface_energy_J_per_m2": 1.88, "interface_energy_with_no_reservoir_J_per_m2": 2.33, "values_are": "means over the cells", "cells_without_a_result": 0, "barrier_standard_error_eV": 0.27, "barrier_standard_error_is": "from the 0.27 eV by which such a contact's cells usually scatter", "chemical_potentials_against_the_elements_eV": {"Si": -0.36, "C": -0.36, "La": -0.95, "Ge": -0.95}, "cells": [{"contact_face": "(001)", "contact_strains_percent": [5.4, 0.0], "area_angstrom2": 67.0, "formula": "C60Ge20La24Si60", "electron_barrier_eV": 0.75, "hole_barrier_eV": 1.47, "interface_energy_J_per_m2": 1.88, "k_mesh": [4, 4, 1], "largest_force_eV_per_angstrom": 0.082, "relaxation_settled": true, "thickest_mixed_layer_angstrom": 0.0, "contact_atoms": 44, "contact_atoms_over_3.6_angstrom_from_the_semiconductors": 36, "structure_from_the_learned_potential": {"lattice_angstrom": [[-6.157, 4.354, 0.0], [-3.079, -8.707, 0.0], [-0.781, -2.87, 37.889]], "species": ["Ge", "Ge", "Ge", "Ge", "La", "La", "La", "La", "C", "C", "Si", "C", "C", "Si", "Si", "Si", "Si", "C", "C", "Si", "Si", "C", "Si", "C", "C", "Si", "Si", "C", "Si", "C", "Si", "C", "Si", "C", "Si", "C", "Si", "C", "Si", "C", "Si", "C", "Si", "C", "Si", "C", "Si", "C", "Si", "C", "Si", "C", "Si", "C", "Si", "C", "Si", "C", "Si", "C", "Si", "C", "Si", "C", "Si", "C", "Si", "C", "Si", "C", "Si", "C", "Si", "C", "Si", "C", "Si", "C", "Si", "C", "Si", "C", "Si", "C", "Si", "C", "Si", "C", "Si", "C", "Si", "C", "Si", "C", "Si", "C", "Si", "C", "Si", "C", "Si", "C", "Si", "C", "Si", "C", "Si", "C", "C", "C", "Si", "C", "Si", "Si", "C", "Si", "Si", "C", "C", "Si", "C", "Si", "Si", "Si", "Si", "C", "C", "C", "La", "La", "La", "La", "Ge", "Ge", "Ge", "Ge", "La", "La", "La", "La", "Ge", "Ge", "Ge", "Ge", "La", "La", "La", "La", "Ge", "Ge", "Ge", "Ge", "La", "La", "La", "La", "Ge", "Ge", "Ge", "Ge", "La", "La", "La", "La"], "cartesian_positions_angstrom": [[-5.882, -5.866, -12.691], [-4.346, -1.584, -12.518], [-3.316, -6.667, -12.146], [-1.768, -2.307, -11.79], [-6.903, -0.696, -10.686], [-8.334, -4.776, -10.632], [-2.936, 0.493, -10.526], [-4.487, -4.281, -10.365], [-6.164, -5.518, -8.576], [-3.042, -5.438, -8.507], [-1.557, -2.05, -8.45], [-6.144, 3.25, -8.43], [-3.066, -1.014, -8.435], [-4.643, 2.13, -8.41], [-4.632, -1.963, -8.424], [-7.696, -2.186, -8.392], [-4.559, -6.515, -8.395], [-6.208, -1.046, -8.379], [-4.628, -3.277, -7.014], [-6.153, -4.399, -7.009], [-3.07, -4.348, -6.989], [-1.555, -3.243, -6.962], [-6.153, 4.327, -6.929], [-7.691, -3.317, -6.912], [-4.597, -7.634, -6.899], [-3.07, 0.006, -6.91], [-6.183, 0.02, -6.912], [-4.622, 1.063, -6.883], [-4.627, -2.185, -5.411], [-6.148, -5.438, -5.412], [-4.614, 2.185, -5.375], [-6.165, -1.088, -5.382], [-1.548, -2.17, -5.387], [-3.071, -5.426, -5.41], [-4.605, -6.517, -5.379], [-3.086, -1.092, -5.381], [-7.693, -2.181, -5.386], [-6.159, 3.261, -5.379], [-3.079, 0.0, -3.848], [-4.618, -3.265, -3.848], [-6.157, -4.354, -3.848], [-4.618, 1.088, -3.848], [0.0, 0.0, -3.848], [-1.539, -3.265, -3.848], [-3.079, -4.354, -3.848], [-1.539, 1.088, -3.848], [-6.157, 0.0, -3.848], [-7.696, -3.265, -3.848], [-4.618, -6.531, -2.309], [-3.079, -1.088, -2.309], [-4.618, -2.177, -2.309], [-6.157, -5.442, -2.309], [-7.696, -2.177, -2.309], [-6.157, 3.265, -2.309], [-1.539, -2.177, -2.309], [-3.079, -5.442, -2.309], [-4.618, 2.177, -2.309], [-6.157, -1.088, -2.309], [-3.079, -4.354, -0.77], [-1.539, 1.088, -0.77], [-3.079, 0.0, -0.77], [-4.618, -3.265, -0.77], [-6.157, 0.0, -0.77], [-7.696, -3.265, -0.77], [0.0, 0.0, -0.77], [-1.539, -3.265, -0.77], [-6.157, -4.354, -0.77], [-4.618, 1.088, -0.77], [-1.539, -2.177, 0.77], [-3.079, -5.442, 0.77], [-4.618, -6.531, 0.77], [-3.079, -1.088, 0.77], [-4.618, 2.177, 0.77], [-6.157, -1.088, 0.77], [-7.696, -2.177, 0.77], [-6.157, 3.265, 0.77], [-4.618, -2.177, 0.77], [-6.157, -5.442, 0.77], [0.0, 0.0, 2.309], [-1.539, -3.265, 2.309], [-3.079, -4.354, 2.309], [-1.539, 1.088, 2.309], [-6.157, -4.354, 2.309], [-4.618, 1.088, 2.309], [-6.157, 0.0, 2.309], [-7.696, -3.265, 2.309], [-3.079, 0.0, 2.309], [-4.618, -3.265, 2.309], [-7.696, -2.177, 3.848], [-6.157, 3.265, 3.848], [-1.539, -2.177, 3.848], [-3.079, -5.442, 3.848], [-4.618, -2.177, 3.848], [-6.157, -5.442, 3.848], [-4.618, 2.177, 3.848], [-6.157, -1.088, 3.848], [-4.618, -6.531, 3.848], [-3.079, -1.088, 3.848], [-6.164, -0.009, 5.416], [-7.688, -3.26, 5.414], [0.003, 0.008, 5.372], [-1.545, -3.264, 5.382], [-3.089, 0.002, 5.389], [-4.61, -3.249, 5.411], [-6.145, -4.338, 5.38], [-4.623, 1.085, 5.386], [-3.074, -4.356, 5.384], [-1.545, 1.08, 5.369], [-6.163, 3.237, 6.876], [-3.074, -5.498, 6.898], [-1.566, -2.163, 6.918], [-6.137, -5.452, 6.896], [-4.609, 2.188, 6.915], [-4.615, -6.555, 6.91], [-3.097, -1.071, 6.971], [-4.612, -2.177, 7.0], [-7.688, -2.221, 7.014], [-6.162, -1.1, 7.015], [-1.584, -3.255, 8.368], [-3.083, -4.385, 8.383], [-1.52, 1.07, 8.39], [-0.023, -0.051, 8.396], [-6.105, -4.352, 8.412], [-6.157, 0.186, 8.459], [-3.095, 0.15, 8.441], [-4.606, 1.182, 8.456], [-4.584, -3.27, 8.521], [-7.703, -3.345, 8.587], [-6.055, -2.146, 10.441], [-4.498, 2.686, 10.582], [-3.769, -6.973, 10.595], [-2.339, -2.853, 10.634], [-3.411, -0.084, 11.799], [-5.027, -4.436, 12.155], [-0.805, -0.853, 12.612], [-2.225, -5.274, 12.702], [-5.954, 0.694, 13.91], [-7.516, -3.666, 13.989], [-5.065, -6.856, 14.053], [-3.512, -2.458, 13.991], [-0.631, -0.978, 15.222], [-2.147, -5.307, 15.262], [-3.669, 0.004, 16.045], [-5.173, -4.353, 16.056], [-2.344, -2.832, 17.248], [-3.88, -7.182, 17.254], [-4.494, 2.706, 17.317], [-6.018, -1.649, 17.322], [-3.55, -0.02, 18.629], [-5.127, -4.365, 18.62], [-0.835, -0.909, 19.29], [-2.312, -5.28, 19.294], [-6.036, 0.732, 20.596], [-7.592, -3.651, 20.604], [-5.087, -6.777, 20.668], [-3.577, -2.484, 20.675], [-0.769, -0.924, 21.864], [-2.201, -5.3, 21.862], [-3.72, 0.034, 22.634], [-5.32, -4.304, 22.728], [-2.443, -2.857, 23.886], [-3.945, -7.102, 23.884], [-4.586, 2.719, 23.925], [-6.091, -1.609, 23.965]]}, "structure_relaxed_in_r2scan": {"lattice_angstrom": [[-6.157, 4.354, 0.0], [-3.079, -8.707, 0.0], [-0.767, -2.847, 38.038]], "species": ["Ge", "Ge", "Ge", "Ge", "La", "La", "La", "La", "C", "C", "Si", "C", "C", "Si", "Si", "Si", "Si", "C", "C", "Si", "Si", "C", "Si", "C", "C", "Si", "Si", "C", "Si", "C", "Si", "C", "Si", "C", "Si", "C", "Si", "C", "Si", "C", "Si", "C", "Si", "C", "Si", "C", "Si", "C", "Si", "C", "Si", "C", "Si", "C", "Si", "C", "Si", "C", "Si", "C", "Si", "C", "Si", "C", "Si", "C", "Si", "C", "Si", "C", "Si", "C", "Si", "C", "Si", "C", "Si", "C", "Si", "C", "Si", "C", "Si", "C", "Si", "C", "Si", "C", "Si", "C", "Si", "C", "Si", "C", "Si", "C", "Si", "C", "Si", "C", "Si", "C", "Si", "C", "Si", "C", "Si", "C", "C", "C", "Si", "C", "Si", "Si", "C", "Si", "Si", "C", "C", "Si", "C", "Si", "Si", "Si", "Si", "C", "C", "C", "La", "La", "La", "La", "Ge", "Ge", "Ge", "Ge", "La", "La", "La", "La", "Ge", "Ge", "Ge", "Ge", "La", "La", "La", "La", "Ge", "Ge", "Ge", "Ge", "La", "La", "La", "La", "Ge", "Ge", "Ge", "Ge", "La", "La", "La", "La"], "cartesian_positions_angstrom": [[-5.864, -5.888, -12.791], [-4.306, -1.567, -12.675], [-3.329, -6.7, -12.17], [-1.744, -2.355, -11.932], [-6.786, -0.727, -10.728], [-8.391, -4.826, -10.648], [-2.95, 0.391, -10.492], [-4.486, -4.3, -10.368], [-6.145, -5.558, -8.597], [-3.043, -5.449, -8.522], [-1.563, -1.969, -8.288], [-6.143, 3.245, -8.423], [-3.077, -1.014, -8.418], [-4.635, 2.115, -8.419], [-4.663, -1.973, -8.489], [-7.687, -2.21, -8.462], [-4.546, -6.537, -8.39], [-6.221, -1.018, -8.389], [-4.632, -3.278, -7.016], [-6.151, -4.403, -7.016], [-3.077, -4.355, -6.999], [-1.56, -3.244, -6.937], [-6.141, 4.341, -6.918], [-7.682, -3.313, -6.934], [-4.596, -7.635, -6.883], [-3.077, 0.013, -6.893], [-6.186, 0.017, -6.917], [-4.626, 1.066, -6.88], [-4.629, -2.187, -5.418], [-6.149, -5.44, -5.412], [-4.615, 2.183, -5.375], [-6.162, -1.087, -5.38], [-1.549, -2.161, -5.368], [-3.071, -5.428, -5.41], [-4.604, -6.514, -5.374], [-3.087, -1.09, -5.371], [-7.689, -2.181, -5.399], [-6.156, 3.263, -5.373], [-3.079, 0.0, -3.848], [-4.618, -3.265, -3.848], [-6.157, -4.354, -3.848], [-4.618, 1.088, -3.848], [0.0, 0.0, -3.848], [-1.539, -3.265, -3.848], [-3.079, -4.354, -3.848], [-1.539, 1.088, -3.848], [-6.157, 0.0, -3.848], [-7.696, -3.265, -3.848], [-4.618, -6.531, -2.309], [-3.079, -1.088, -2.309], [-4.618, -2.177, -2.309], [-6.157, -5.442, -2.309], [-7.696, -2.177, -2.309], [-6.157, 3.265, -2.309], [-1.539, -2.177, -2.309], [-3.079, -5.442, -2.309], [-4.618, 2.177, -2.309], [-6.157, -1.088, -2.309], [-3.079, -4.354, -0.77], [-1.539, 1.088, -0.77], [-3.079, 0.0, -0.77], [-4.618, -3.265, -0.77], [-6.157, 0.0, -0.77], [-7.696, -3.265, -0.77], [0.0, 0.0, -0.77], [-1.539, -3.265, -0.77], [-6.157, -4.354, -0.77], [-4.618, 1.088, -0.77], [-1.539, -2.177, 0.77], [-3.079, -5.442, 0.77], [-4.618, -6.531, 0.77], [-3.079, -1.088, 0.77], [-4.618, 2.177, 0.77], [-6.157, -1.088, 0.77], [-7.696, -2.177, 0.77], [-6.157, 3.265, 0.77], [-4.618, -2.177, 0.77], [-6.157, -5.442, 0.77], [0.0, 0.0, 2.309], [-1.539, -3.265, 2.309], [-3.079, -4.354, 2.309], [-1.539, 1.088, 2.309], [-6.157, -4.354, 2.309], [-4.618, 1.088, 2.309], [-6.157, 0.0, 2.309], [-7.696, -3.265, 2.309], [-3.079, 0.0, 2.309], [-4.618, -3.265, 2.309], [-7.696, -2.177, 3.848], [-6.157, 3.265, 3.848], [-1.539, -2.177, 3.848], [-3.079, -5.442, 3.848], [-4.618, -2.177, 3.848], [-6.157, -5.442, 3.848], [-4.618, 2.177, 3.848], [-6.157, -1.088, 3.848], [-4.618, -6.531, 3.848], [-3.079, -1.088, 3.848], [-6.174, -0.008, 5.42], [-7.688, -3.261, 5.415], [0.002, 0.008, 5.372], [-1.547, -3.258, 5.385], [-3.089, 0.014, 5.371], [-4.609, -3.248, 5.408], [-6.144, -4.334, 5.375], [-4.628, 1.084, 5.379], [-3.071, -4.356, 5.393], [-1.541, 1.086, 5.366], [-6.165, 3.244, 6.876], [-3.066, -5.485, 6.918], [-1.566, -2.16, 6.926], [-6.136, -5.448, 6.883], [-4.614, 2.199, 6.898], [-4.603, -6.537, 6.903], [-3.103, -1.066, 6.951], [-4.62, -2.182, 7.004], [-7.695, -2.22, 7.019], [-6.169, -1.097, 7.028], [-1.604, -3.214, 8.395], [-3.08, -4.411, 8.46], [-1.518, 1.076, 8.389], [-0.024, -0.054, 8.407], [-6.089, -4.37, 8.409], [-6.186, 0.22, 8.492], [-3.096, 0.227, 8.292], [-4.608, 1.186, 8.443], [-4.588, -3.264, 8.532], [-7.692, -3.378, 8.614], [-6.104, -2.118, 10.381], [-4.507, 2.648, 10.549], [-3.84, -6.957, 10.62], [-2.298, -2.83, 10.673], [-3.373, -0.059, 11.944], [-5.076, -4.408, 12.159], [-0.816, -0.837, 12.709], [-2.291, -5.262, 12.821], [-5.916, 0.71, 13.901], [-7.487, -3.652, 14.028], [-5.064, -6.829, 14.079], [-3.503, -2.486, 13.995], [-0.674, -0.956, 15.292], [-2.218, -5.274, 15.346], [-3.601, -0.008, 16.084], [-5.11, -4.352, 16.104], [-2.352, -2.797, 17.332], [-3.894, -7.165, 17.34], [-4.553, 2.734, 17.339], [-6.09, -1.636, 17.365], [-3.613, 0.01, 18.636], [-5.116, -4.353, 18.654], [-0.781, -0.904, 19.386], [-2.307, -5.274, 19.4], [-5.978, 0.724, 20.682], [-7.506, -3.648, 20.696], [-5.092, -6.817, 20.708], [-3.56, -2.46, 20.711], [-0.779, -0.913, 21.94], [-2.308, -5.273, 21.94], [-3.721, 0.045, 22.72], [-5.222, -4.319, 22.756], [-2.417, -2.814, 23.985], [-3.942, -7.124, 23.993], [-4.607, 2.758, 24.017], [-6.133, -1.623, 24.086]]}}], "notes_on_the_results": {"notes": ["the search could add or remove atoms at the chemical potentials given, as if from a reservoir, and the interface energy includes what that gained; had the two crystals been their only source, with pure elements left over, the same cells would give 2.33 J/m², or less if those elements reacted in turn"]}, "run_times": ["structure search with the learned potential PET-MAD (164 atoms): 747 s on 16 vCPUs (AMD EPYC).", "r²SCAN relaxation in our DFT code (164 atoms): 405 s on 16 vCPUs (Intel Xeon).", "r²SCAN single point in our DFT code (164 atoms): 1,136 s on 16 vCPUs (Intel Xeon)."]}